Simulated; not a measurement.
{"series": "Metals at charge +3 in amorphous La₂Hf₂O₇", "what_changes": "the metal", "about": "These values are gathered from the members' own records, and the series may have further members that aren't given here. A pair of members is compared in the methods that have both. The methods disagree on it if two put it in opposite orders, each by more than any stated margin, and it's otherwise too close to tell if one is within that margin. Signs are counted likewise. A percentage is null where the mean size is within the margin. Agreement between methods doesn't show that they're right.", "quantities": [{"quantity": "the barrier to moving 10 Å from the lowest site, in eV", "methods_and_checks": ["Plane-wave PAW DFT, at Γ, as means over one to four periodic amorphous cells. The cells were quenched by a learned potential, or built by bond switching with an assumed chemistry and annealed by one, and then relaxed by DFT. r²SCAN found the structures. The other methods are single points at its lowest sites and its one or two highest tops, and may themselves prefer others. DD-PBE0 is PBE0 with 1/ε∞ of exact exchange. The guest is one added atom, and a charge is the whole cell's. The barriers missed their check, as singly charged ions' barriers in SiO₂ and As₂Se₃ were about a quarter too low, and most other films and charges are unchecked. Cells scatter by about 20%, and barriers over 2.8 eV are usually too high, as lower chains are missed."], "members": [{"member": "Al", "note": "r²SCAN's cells give 2.89 and 3.36. Some have doubts on their state or path.", "r²SCAN": 3.13, "r²SCAN+rVV10": 3.12, "PBEsol": 2.72, "HSE06": 3.02, "DD-PBE0": 3.02}, {"member": "Sc", "note": "r²SCAN's cells give 2.73 and 3.91. Some have doubts on their state or path.", "r²SCAN": 3.32, "r²SCAN+rVV10": 3.32, "PBEsol": 3.04, "HSE06": 3.39, "DD-PBE0": 3.4}, {"member": "Cr", "note": "r²SCAN's cells give 2.47 and 3.65. Some have doubts on their state or path.", "r²SCAN": 3.06, "r²SCAN+rVV10": 3.06, "PBEsol": 2.76, "HSE06": 3.23, "DD-PBE0": 3.23}, {"member": "Ga", "note": "r²SCAN's cells give 2.50 and 3.15. Some have doubts on their state or path.", "r²SCAN": 2.82, "r²SCAN+rVV10": 2.83, "PBEsol": 2.47, "HSE06": 2.75, "DD-PBE0": 2.77}, {"member": "Y", "note": "r²SCAN's cells give 3.22 and 4.57.", "r²SCAN": 3.89, "r²SCAN+rVV10": 3.91, "PBEsol": 3.42, "HSE06": 3.83, "DD-PBE0": 3.85}, {"member": "In", "note": "r²SCAN's cells give 2.39 and 3.64. Some have doubts on their state or path.", "r²SCAN": 3.01, "r²SCAN+rVV10": 3.02, "PBEsol": 2.72, "HSE06": 3.04, "DD-PBE0": 3.05}, {"member": "Sb", "note": "r²SCAN's cells give 2.88 and 3.58. Some have doubts on their state or path.", "r²SCAN": 3.23, "r²SCAN+rVV10": 3.24, "PBEsol": 2.87, "HSE06": 3.25, "DD-PBE0": 3.26}, {"member": "La", "note": "r²SCAN's cells give 3.12 and 4.40.", "r²SCAN": 3.76, "r²SCAN+rVV10": 3.78, "PBEsol": 3.36, "HSE06": 3.71, "DD-PBE0": 3.73}, {"member": "Bi", "note": "r²SCAN's cells give 2.99 and 3.97.", "r²SCAN": 3.48, "r²SCAN+rVV10": 3.47, "PBEsol": 3.2, "HSE06": 3.56, "DD-PBE0": 3.56}], "agreement": {"margin": 0.15, "all methods": {"on_each_member's_sign": {"agree": 9, "disagree": 0}, "on_each_pair's_order": {"agree": 26, "disagree": 0, "too_close_to_tell": 10}}, "r²SCAN+rVV10 against r²SCAN": {"on_each_member's_sign": {"agree": 9, "disagree": 0}, "on_each_pair's_order": {"agree": 29, "disagree": 0, "too_close_to_tell": 7}, "mean_difference": 0.00556, "mean_absolute_difference_as_percent_of_the_mean_size": 0.3, "mean_absolute_difference_in_changes_between_members_as_percent_of_their_mean_size": 3.2}, "PBEsol against r²SCAN": {"on_each_member's_sign": {"agree": 9, "disagree": 0}, "on_each_pair's_order": {"agree": 28, "disagree": 0, "too_close_to_tell": 8}, "mean_difference": -0.349, "mean_absolute_difference_as_percent_of_the_mean_size": 10.6, "mean_absolute_difference_in_changes_between_members_as_percent_of_their_mean_size": 18.9}, "HSE06 against r²SCAN": {"on_each_member's_sign": {"agree": 9, "disagree": 0}, "on_each_pair's_order": {"agree": 28, "disagree": 0, "too_close_to_tell": 8}, "mean_difference": 0.00889, "mean_absolute_difference_as_percent_of_the_mean_size": 2.2, "mean_absolute_difference_in_changes_between_members_as_percent_of_their_mean_size": 25.3}, "DD-PBE0 against r²SCAN": {"on_each_member's_sign": {"agree": 9, "disagree": 0}, "on_each_pair's_order": {"agree": 29, "disagree": 0, "too_close_to_tell": 7}, "mean_difference": 0.0189, "mean_absolute_difference_as_percent_of_the_mean_size": 2.1, "mean_absolute_difference_in_changes_between_members_as_percent_of_their_mean_size": 24.1}}}]}